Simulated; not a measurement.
{"formula": "U2Se3S", "space_group": "C2/m", "property": "magnetic ordering temperature, exchange couplings and magnons", "method": {"name": "r²SCAN+rVV10 fit to collinear orders' energies, with a classical Monte Carlo", "program": "The DFT code and UppASD 6.0.2", "known_error": "Our tests had too few crystals with such spins to give its error."}, "notes": ["The couplings are from the energies of collinear orders, with the relaxed crystal held. 39 runs were made, in cells of up to 24 atoms. The k-meshes have 30 to 60 points.", "The Curie–Weiss temperature is much rougher than an ordering temperature, and can have the wrong sign where couplings compete.", "With the same couplings, quantum spins S would have mean-field and Curie–Weiss temperatures (S + 1)/S times as large as these classical ones.", "An element's sites are numbered as they come in the structure.", "The remaining notes are on the crystal's structure and ground state.", "A partly filled 5f shell has several states in r²SCAN, and a calculation can end in one that is up to 0.1 eV per atom above the lowest, with another gap and another ranking of the magnetic orders.", "The ground state's moments on uranium are the spins alone, without the orbital moments that spin–orbit coupling brings. The real moments on uranium, and their order, may be quite different, or they may vanish.", "r²SCAN puts the filled 5f levels of uranium too high and the empty ones too low, so the real gap may be much wider than r²SCAN's.", "r²SCAN+rVV10 can choose the wrong magnetic order, or give one to a crystal that really has none."], "caution": "Some of these results are doubtful; see the notes after them.", "values": {"neel_temperature_K": null}, "structure": {"cell": {"a": 16.13, "b": 4.297, "c": 10.757, "beta": 116.65}, "sites": [["U", "4i", 0.1142, 0, 0.4273], ["U", "4i", 0.3584, 0, 0.1713], ["Se", "4i", 0.1614, 0, 0.0138], ["Se", "4i", 0.2793, 0, 0.3855], ["Se", "4i", 0.4499, 0, 0.769], ["S", "4i", 0.0738, 0, 0.6556]], "relaxed_in": "r²SCAN+rVV10", "starting_structure": "a calculated one from the Alexandria database"}, "ground_state": {"method": "r²SCAN+rVV10", "program": "dft", "energy_above_hull_meV_per_atom": 35, "magnetic_order": "antiferromagnetic"}, "notes_on_the_results": {"notes": ["Those differ slightly, which adds to the error of any difference between the runs, and can by itself fail a check.", "The fit is too poor for any of the figures below to be given as a value. Such a misfit comes from couplings of more than two spins, from orbitals that are filled differently in different orders, or from longer couplings than could be fitted.", "They are fitted to E = −Σ J e·e over pairs of unit vectors, so a positive J favours parallel spins. There are 7 couplings, out to 4.7 Å, which take in those of longer bonds. Of the couplings, 4 are too small to tell from none, and taken as none. The model lacks a coupling between spins two steps apart along a row of neighbours, at 8.6 Å, which no order in a merely doubled cell can show. The fit misses the energies by 6.0 meV per spin, where those energies span 58 meV per spin. The spins are U1 2.1 and U2 1.9 μB, by the orders' net moments. Spin–orbit coupling is left out, and the functional describes the f moments of U badly, so what follows may be far from the truth.", "The chief couplings in meV, each with the first atom's number of such neighbours: U2–U2 +13.2 (2 at 4.30 Å); U1–U2 +12.7 (2 at 4.36 Å), −3.3 (2 at 4.66 Å).", "All of one atom's couplings add up to: U1 +18.7, U2 +45.0 meV.", "Cooled in UppASD, the model ends in a spiral or canted state, 6.7 meV per spin below this order. That gain is 29.5% of the cooled state's energy. In that state the U1–U2 pairs at 4.66 Å that are parallel in this order have a mean cosine of −1.00. The gain is under twice what the fit misses its own energies by, so it doesn't show which state is really lower.", "In a classical Monte Carlo (UppASD) it is disordered even at a twenty-fifth of the 185 K of mean field, so no ordering temperature or magnons are given. Its couplings of over a twentieth of the strongest join the spins only into chains. The Curie–Weiss temperature is +117 K for these classical spins.", "The remaining notes are on the crystal's structure and ground state.", "The ground state's band edges weren't searched for again with spin–orbit coupling, so its gap with that may be too wide."]}, "run_times": {"this_property": ["r²SCAN+rVV10 single point, 35 runs (spin-polarised): from 21 s (12 atoms, 60 k-points) to 5.7 min (24 atoms, 36 k-points) on 16 vCPUs (Intel Xeon), summing to 57 min.", "r²SCAN+rVV10 single point, 4 runs (24 atoms, spin-polarised): from 4.9 min to 16 min (both of those: 40 k-points) on 16 vCPUs (Intel Xeon), summing to 40 min.", "UppASD, classical Heisenberg Monte Carlo temperature scan with the model's ground state (8 spins and 20 couplings per cell, supercells of some thousands of spins): 34 s on 16 vCPUs (Intel Xeon).", "Together these used 26 vCPU-hours."]}}